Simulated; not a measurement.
{"material": "amorphous Hf₇₄Al₁₈La₈ oxynitride with 25% N", "nominal_atomic_percent": {"Al": 6.76, "Hf": 27.8, "La": 3.01, "N": 15.61, "O": 46.83}, "how_its_cells_were_made": "The learned potential PET-MAD-S 1.6 cooled 6 melts of about 101 atoms (starting temperature 4400 to 4500 K) at 97 to 99 K/ps, with its pressure corrected to DFT's, to 45% of their starting temperature, and then to 300 K in a few ps. VASP, in r²SCAN+rVV10 without spin, then relaxed each glass's atoms and volume at 0 K. Springs kept the hot anions from pairing. So fast a quench leaves more disorder than a real glass has, and the composition may really crystallise or unmix.", "cell": "Number 5 of 6. One cell's values scatter about the glass's.", "atoms_in_the_cell": {"Al": 7, "Hf": 28, "La": 3, "N": 16, "O": 47}, "structure": {"method": "A learned potential's quench, last relaxed in r²SCAN+rVV10 by our DFT code.", "cubic_cell_side_angstrom": 10.832, "positions_angstrom": {"Al": [[9.95, 6.58, 7.13], [7.27, 0.92, 2.16], [5.35, 0.12, 7.94], [0.68, 2.63, 10.2], [0.69, 5.82, 9.72], [9.01, 0.73, 10.26], [3.65, 0.49, 5.97]], "Hf": [[5.93, 5.88, 1.45], [9.65, 4.61, 1.18], [8.73, 9.74, 3.88], [7.44, 8.78, 6.61], [3.11, 1.61, 9.08], [3.78, 3.01, 4.67], [3.72, 5.12, 9.59], [10.14, 8.83, 9.03], [2.49, 9.31, 9.01], [10.45, 1.84, 2.48], [2.77, 7.6, 1.13], [7.11, 6.19, 8.77], [10.62, 4.24, 4.69], [1.82, 3.73, 6.97], [0.35, 7.37, 3.42], [2.51, 4.36, 1.42], [2.66, 10.4, 3.22], [7.18, 3.4, 3.51], [5.73, 8.41, 3.22], [3.32, 6.04, 4.07], [0.63, 10.2, 0.84], [8.91, 3.57, 8.14], [8.7, 7.58, 0.76], [7.09, 1.2, 5.77], [1.44, 8.67, 6.15], [8.28, 6.27, 4.16], [5.49, 3.53, 7.16], [4.7, 6.91, 6.89]], "La": [[10.38, 0.68, 6.69], [5.99, 9.42, 10.61], [6.33, 2.63, 10.43]], "N": [[6.73, 5.38, 3.18], [9.98, 5.58, 2.98], [7.41, 8.2, 4.56], [4.29, 6.88, 2.32], [1.92, 4.28, 4.99], [5.05, 6.43, 8.96], [3.31, 2.26, 6.65], [0.8, 9.68, 7.79], [2.23, 5.89, 0.02], [8.8, 2.96, 1.98], [1.48, 8.84, 2.25], [6.69, 7.79, 1.41], [6.95, 4.13, 8.43], [8.41, 10.45, 5.81], [6.73, 6.84, 6.88], [5.85, 2.94, 5.14]], "O": [[10.3, 6.5, 0.14], [8.56, 2.17, 6.75], [6.14, 2.3, 2.02], [3.07, 8.12, 7.38], [7.53, 0.54, 0.4], [9.63, 9.44, 0.19], [6.96, 10.11, 2.75], [3.61, 1.15, 4.17], [7.8, 5.5, 0.37], [2.14, 0.16, 10.2], [1.07, 8.65, 10.31], [10.7, 2.22, 4.4], [1.84, 7.15, 4.88], [7.84, 1.35, 3.85], [0.34, 6.97, 8.34], [10.75, 9.05, 4.77], [1.13, 2.16, 8.48], [2.05, 5.06, 8.4], [3.75, 4.2, 3.04], [6.24, 9.48, 8.19], [9.22, 8.19, 7.27], [10.59, 1.28, 0.16], [4.22, 5.05, 6.22], [3.53, 10.77, 7.8], [2.45, 10.14, 5.29], [10.64, 3.84, 6.75], [6.15, 1.66, 7.65], [9.31, 8.03, 2.73], [4.29, 9.68, 2.46], [9.01, 5.58, 8.13], [9.31, 10.68, 8.76], [2.4, 2.94, 10.66], [8.61, 2.35, 9.66], [10.15, 6.34, 5.42], [5.38, 10.76, 6.02], [4.63, 4.51, 0.49], [9.87, 10.77, 2.42], [8.5, 4.31, 4.86], [10.64, 4.16, 9.96], [4.94, 0.7, 9.71], [8.03, 7.91, 9.69], [4.34, 3.29, 8.9], [3.77, 8.6, 10.5], [1.83, 6.07, 2.58], [1.55, 0.78, 2.14], [4.58, 7.5, 4.89], [0.65, 3.54, 1.65]]}}, "density": {"method": "The volume that VASP's r²SCAN+rVV10 gave after the learned potential's quench.", "known_error": "It was 4% from the measured density (root mean square) in 45 oxide glasses and dense films.", "g_per_cm3": 8.6}, "thermal_conductivity": {"method": "Calculated by the harmonic theory of Allen and Feldman, in r²SCAN+rVV10 without spin, by our plane-wave PAW DFT code. That relaxed the cell's atoms again at its volume, to 0.003 eV/Å, and found its force constants by perturbation theory, at 500 eV and Γ. They were interpolated to 4×4×4 wavevectors, with the long-ranged forces of the Born charges. A mode's diffusivity sums its couplings to the others by the heat flux, and we gave that sum's delta function a Gaussian's standard deviation of 1.2 meV, which is four spacings of the lower half of the modes. The modes have Bose–Einstein statistics, and the structure is frozen at every temperature. Anharmonicity, the long free paths of sound waves, any electrons' heat and a film's interfaces are left out.", "known_error": "It usually reads low, and it failed its check on films. For about 55 bulk oxide glasses at room temperature, it gave a median 0.8 of the measured value, and 0.65 to 1.1 for eight in ten. About a quarter of those were measured as diffusivities, which we multiplied by our own heat capacities. For 19 oxide and nitride films the median was 0.8 too, but that range was 0.5 to 1.6, and it predicted the changes between one laboratory's films no better than assuming none. In–Zn and In–Ga–Zn oxides read 0.45 to 0.75, and no oxide of Hf or Zr could be checked. Other temperatures are nearly unchecked, and the cold values can be much lower still, as Si₃N₄'s was at 100 K.", "at_300_k_w_per_m_k": 0.789, "along_x_y_and_z_at_300_k_w_per_m_k": [0.769, 0.817, 0.78], "by_temperature_w_per_m_k": {"100 K": 0.388, "150 K": 0.529, "200 K": 0.641, "250 K": 0.726, "300 K": 0.789, "400 K": 0.869, "500 K": 0.914, "600 K": 0.942}}, "dielectric_response": {"method": "Perturbation theory in r²SCAN+rVV10 by our DFT code, on a shifted 2×2×2 mesh, with the ions' part from the harmonic modes at Γ. One soft mode can dominate that part in a cell.", "known_error": "These weren't themselves checked against measurements. In 356 oxide cells both constants were a median 2% above those of a method in VASP, whose static constant erred by about 25% against measured oxides. That one was 1.6 to 1.8 times too high for five of nine films with much La or Zr, and only 0.4 to 0.6 of the four highest measured constants, those of Nb₂O₅, SrTa₂O₆, LaLuO₃ and a bismuth borate.", "electronic_dielectric_constant": 4.91, "static_dielectric_constant": 23.4, "mean_born_charges_e": {"Al": 3.05, "Hf": 4.81, "La": 4.34, "N": -3.18, "O": -2.52}}, "run_times": ["r²SCAN+rVV10 relaxation, perturbation theory with a field and Allen–Feldman sums in our DFT code (101 atoms): 935 s on 16 vCPUs (AMD EPYC)."]}